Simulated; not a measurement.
{"formula": "K5H3Cl2", "space_group": "C2/m", "property": "refractive index and optical absorption", "method": {"name": "r²SCAN+rVV10 by independent particles, moved to HSE06's gap, without excitons, local fields, phonons or spin–orbit coupling", "program": "dft", "known_error": "In our tests on 54 crystals with direct gaps over 1.2 eV, it missed the refractive index measured below the gap by 3% on average, while Abbe numbers were about a quarter too high, and absorption near the edge was often only half the measured."}, "notes": ["The onsets rest on HSE06's gap, which is too narrow in such halides, and leave out excitons, which lower a real edge and so take back part of that error. In our tests on five, that gap lay from 1.5 eV under the measured edge of absorption to 0.3 above it.", "Coordinates of k are in the reciprocal axes of the conventional cell.", "The remaining notes are on the crystal's structure and ground state.", "The gap in r²SCAN+rVV10 is typically 20 to 30% too narrow, by our tests."], "values": {"refractive_index_at_long_wavelengths": 1.56, "electronic_permittivity": 2.44, "refractive_index_at_589_nm": 1.59, "birefringence_at_long_wavelengths": 0.003, "birefringence_at_589_nm": 0.005, "abbe_number": 28, "onset_of_direct_absorption_at_1_per_μm_eV": 4.89, "onset_above_band_gap_eV": 0.34, "onset_of_direct_absorption_at_10_per_μm_eV": 5.1, "direct_absorption_at_589_nm_per_μm": 0, "efficiency_of_an_ideal_solar_cell_0.5_μm_thick_by_direct_absorption_percent": 0.0}, "structure": {"cell": {"a": 14.503, "b": 4.13, "c": 10.442, "beta": 125.22}, "sites": [["K", "2a", 0, 0, 0], ["K", "4i", 0.0875, 0, 0.4093], ["K", "4i", 0.3038, 0, 0.1864], ["H", "2d", 0, 0.5, 0.5], ["H", "4i", 0.1137, 0, 0.876], ["Cl", "4i", 0.3263, 0, 0.7323]], "relaxed_in": "r²SCAN+rVV10", "starting_structure": "a calculated one from the Alexandria database"}, "ground_state": {"method": "r²SCAN+rVV10", "program": "dft", "energy_above_hull_meV_per_atom": 21, "magnetic_order": "none"}, "notes_on_the_results": {"notes": ["Every transition is moved up by 0.69 eV, which makes the least direct gap 4.85 eV, as in HSE06. The band gap in HSE06 is 4.55 eV, and without phonons nothing is absorbed between the two.", "The transition across r²SCAN+rVV10's least direct gap, at a point near k = (0.86, 0, −0.52), is weak: its Kane energy 2|p|²/m is 0.22 eV, as a mean over polarisations. The first transition at that point whose mean Kane energy is 1 eV or more lies 0.69 eV higher.", "The polarisations' onsets lie close together: their spread, from where one reaches 1 per μm to where all do, is 0.03 eV.", "Up to 12 eV, the mean ε₂, smoothed by 0.1 eV, has peaks of 2.9 at 5.9 eV and 2.4 at 9.1 eV."]}, "run_times": {"this_property": ["HSE06 single point with band energies (10 atoms, 24 k-points, bands at 3 k-points): 10 s on 16 vCPUs (Intel Xeon).", "r²SCAN+rVV10 single point with independent-particle optics (10 atoms, 81 k-points, 78 bands, k·p interpolation between the k-points): 39 s on 4 vCPUs (Intel Xeon).", "r²SCAN+rVV10 single point with independent-particle optics (10 atoms, 81 k-points, 1 k-point for the optics, 24 empty bands): 30 s on 4 vCPUs (Intel Xeon).", "Together these used 7.3 vCPU-minutes."]}}